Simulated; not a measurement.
{"series": "Core levels of the products of the adsorption of the dimethylaminosilanes on bare RuAl(110)", "what_changes": "the number of amino groups", "about": "These values are gathered from the members' own records, and the series may have further members that aren't given here. A pair of members is compared in the methods that have both. The methods disagree on it if two put it in opposite orders, each by more than any stated margin, and it's otherwise too close to tell if one is within that margin. Signs are counted likewise. A percentage is null where the mean size is within the margin. Agreement between methods doesn't show that they're right.", "quantities": [{"quantity": "Si 2p3/2 binding energy from the Fermi level, in eV", "methods_and_checks": ["Plane-wave PAW DFT in VASP 6.6.1, as the difference of total energies with and without a core hole, corrected on a surface for the hole's periodic images. Each functional takes the same structure, which r²SCAN+rVV10 in our DFT code relaxed, mostly from a learned potential's proposal. Each element's binding energies are tied to one measured line, so the functionals' agreement on their size shows little, and it's their changes between members that test them. The runs have a frozen core, and on our test molecules r²SCAN's 2p shifts of Al, Si, P and S were on average 6 to 7% larger than all-electron PySCF's, by up to 0.6 eV, and some metals' were off by as large a share or more. A small shift whose initial- and final-state parts nearly cancel can be off by a larger one. A member with unlike atoms of an element gives the sort that its note names. Unless the quantity names an element, that atom can be of another element from one member to the next, as the one that binds comes first. Outside metals each face has its own zero, its vacuum level, so a change of binding energy between faces includes that of their potentials, and spectra wouldn't show it as it stands. Members can differ in their site and coverage, and their own records have the known errors."], "members": [{"member": "SiH4", "note": "2p3/2 of Si in SiH2, bonded to 2 H, and to 2 Ru of the surface; its sort is unchecked against measurements", "r²SCAN": 98.72, "RPBE": 98.82, "PBEsol": 98.86}, {"member": "SiH3(NMe2)", "note": "2p3/2 of Si in C2H7NSi, bonded to H and N, and to 2 Ru and Al of the surface; its sort is unchecked against measurements", "r²SCAN": 99.24, "RPBE": 99.32, "PBEsol": 99.37}, {"member": "SiH2(NMe2)2", "note": "2p3/2 of Si in C4H12N2Si, bonded to 2 N, and to 2 Ru and Al of the surface; its sort is unchecked against measurements", "r²SCAN": 100.02, "RPBE": 100.05, "PBEsol": 100.06}, {"member": "SiH(NMe2)3", "note": "2p3/2 of Si in C6H18N3Si, bonded to 3 N, and to Ru of the surface; its sort is unchecked against measurements", "r²SCAN": 100.46, "RPBE": 100.49, "PBEsol": 100.49}], "agreement": {"margin": 0.1, "all methods": {"on_each_member's_sign": {"agree": 4, "disagree": 0}, "on_each_pair's_order": {"agree": 6, "disagree": 0}}, "RPBE against r²SCAN": {"on_each_member's_sign": {"agree": 4, "disagree": 0}, "on_each_pair's_order": {"agree": 6, "disagree": 0}, "mean_difference": 0.06, "mean_absolute_difference_as_percent_of_the_mean_size": 0.1, "mean_absolute_difference_in_changes_between_members_as_percent_of_their_mean_size": 4.3}, "PBEsol against r²SCAN": {"on_each_member's_sign": {"agree": 4, "disagree": 0}, "on_each_pair's_order": {"agree": 6, "disagree": 0}, "mean_difference": 0.085, "mean_absolute_difference_as_percent_of_the_mean_size": 0.1, "mean_absolute_difference_in_changes_between_members_as_percent_of_their_mean_size": 7.0}}}, {"quantity": "shift of the named atom's line from the free molecule's, in eV", "methods_and_checks": ["Plane-wave PAW DFT in VASP 6.6.1, as the difference of total energies with and without a core hole, corrected on a surface for the hole's periodic images. Each functional takes the same structure, which r²SCAN+rVV10 in our DFT code relaxed, mostly from a learned potential's proposal. Each element's binding energies are tied to one measured line, so the functionals' agreement on their size shows little, and it's their changes between members that test them. The runs have a frozen core, and on our test molecules r²SCAN's 2p shifts of Al, Si, P and S were on average 6 to 7% larger than all-electron PySCF's, by up to 0.6 eV, and some metals' were off by as large a share or more. A small shift whose initial- and final-state parts nearly cancel can be off by a larger one. A member with unlike atoms of an element gives the sort that its note names. Unless the quantity names an element, that atom can be of another element from one member to the next, as the one that binds comes first. Outside metals each face has its own zero, its vacuum level, so a change of binding energy between faces includes that of their potentials, and spectra wouldn't show it as it stands. Members can differ in their site and coverage, and their own records have the known errors."], "members": [{"member": "SiH4", "note": "2p3/2 of Si in SiH2, bonded to 2 H, and to 2 Ru of the surface; counted from free SiH4's Si bonded to 4 H; its sort is unchecked against measurements", "r²SCAN": -3.63, "RPBE": -3.7, "PBEsol": -3.44}, {"member": "SiH3(NMe2)", "note": "2p3/2 of Si in C2H7NSi, bonded to H and N, and to 2 Ru and Al of the surface; counted from free SiH3(NMe2)'s Si bonded to 3 H and N; its sort is unchecked against measurements", "r²SCAN": -2.72, "RPBE": -2.76, "PBEsol": -2.52}, {"member": "SiH2(NMe2)2", "note": "2p3/2 of Si in C4H12N2Si, bonded to 2 N, and to 2 Ru and Al of the surface; counted from free SiH2(NMe2)2's Si bonded to 2 H and 2 N; its sort is unchecked against measurements", "r²SCAN": -1.58, "RPBE": -1.63, "PBEsol": -1.43}, {"member": "SiH(NMe2)3", "note": "2p3/2 of Si in C6H18N3Si, bonded to 3 N, and to Ru of the surface; counted from free SiH(NMe2)3's Si bonded to H and 3 N; its sort is unchecked against measurements", "r²SCAN": -0.95, "RPBE": -0.99, "PBEsol": -0.79}], "agreement": {"margin": 0.1, "all methods": {"on_each_member's_sign": {"agree": 4, "disagree": 0}, "on_each_pair's_order": {"agree": 6, "disagree": 0}}, "RPBE against r²SCAN": {"on_each_member's_sign": {"agree": 4, "disagree": 0}, "on_each_pair's_order": {"agree": 6, "disagree": 0}, "mean_difference": -0.05, "mean_absolute_difference_as_percent_of_the_mean_size": 2.3, "mean_absolute_difference_in_changes_between_members_as_percent_of_their_mean_size": 1.1}, "PBEsol against r²SCAN": {"on_each_member's_sign": {"agree": 4, "disagree": 0}, "on_each_pair's_order": {"agree": 6, "disagree": 0}, "mean_difference": 0.175, "mean_absolute_difference_as_percent_of_the_mean_size": 7.9, "mean_absolute_difference_in_changes_between_members_as_percent_of_their_mean_size": 2.0}}}, {"quantity": "shift from the substrate's own line, of a surface atom that the species has changed, in eV", "methods_and_checks": ["Plane-wave PAW DFT in VASP 6.6.1, as the difference of total energies with and without a core hole, corrected on a surface for the hole's periodic images. Each functional takes the same structure, which r²SCAN+rVV10 in our DFT code relaxed, mostly from a learned potential's proposal. Each element's binding energies are tied to one measured line, so the functionals' agreement on their size shows little, and it's their changes between members that test them. The runs have a frozen core, and on our test molecules r²SCAN's 2p shifts of Al, Si, P and S were on average 6 to 7% larger than all-electron PySCF's, by up to 0.6 eV, and some metals' were off by as large a share or more. A small shift whose initial- and final-state parts nearly cancel can be off by a larger one. A member with unlike atoms of an element gives the sort that its note names. Unless the quantity names an element, that atom can be of another element from one member to the next, as the one that binds comes first. Outside metals each face has its own zero, its vacuum level, so a change of binding energy between faces includes that of their potentials, and spectra wouldn't show it as it stands. Members can differ in their site and coverage, and their own records have the known errors."], "members": [{"member": "SiH4", "note": "3d5/2 of surface Ru bonded to H, 6 Al and 4 Ru, and to Si of the species; its sort is unchecked against measurements", "r²SCAN": 0.27, "RPBE": 0.25, "PBEsol": 0.22}, {"member": "SiH3(NMe2)", "note": "3d5/2 of surface Ru bonded to H, 6 Al and 4 Ru, and to Si of the species; its sort is unchecked against measurements", "r²SCAN": 0.28, "RPBE": 0.26, "PBEsol": 0.23}, {"member": "SiH2(NMe2)2", "note": "3d5/2 of surface Ru bonded to H, 6 Al and 4 Ru, and to Si of the species; its sort is unchecked against measurements", "r²SCAN": 0.24, "RPBE": 0.23, "PBEsol": 0.2}, {"member": "SiH(NMe2)3", "note": "3d5/2 of surface Ru bonded to 6 Al and 4 Ru, and to N of the species; its sort is unchecked against measurements", "r²SCAN": 0.25, "RPBE": 0.22, "PBEsol": 0.23}], "agreement": {"margin": 0.1, "all methods": {"on_each_member's_sign": {"agree": 4, "disagree": 0}, "on_each_pair's_order": {"agree": 0, "disagree": 0, "too_close_to_tell": 6}}, "RPBE against r²SCAN": {"on_each_member's_sign": {"agree": 4, "disagree": 0}, "on_each_pair's_order": {"agree": 0, "disagree": 0, "too_close_to_tell": 6}, "mean_difference": -0.02, "mean_absolute_difference_as_percent_of_the_mean_size": 7.7, "mean_absolute_difference_in_changes_between_members_as_percent_of_their_mean_size": null}, "PBEsol against r²SCAN": {"on_each_member's_sign": {"agree": 4, "disagree": 0}, "on_each_pair's_order": {"agree": 0, "disagree": 0, "too_close_to_tell": 6}, "mean_difference": -0.04, "mean_absolute_difference_as_percent_of_the_mean_size": 15.4, "mean_absolute_difference_in_changes_between_members_as_percent_of_their_mean_size": null}}}, {"quantity": "N 1s binding energy from the Fermi level, in eV", "methods_and_checks": ["Plane-wave PAW DFT in VASP 6.6.1, as the difference of total energies with and without a core hole, corrected on a surface for the hole's periodic images. Each functional takes the same structure, which r²SCAN+rVV10 in our DFT code relaxed, mostly from a learned potential's proposal. Each element's binding energies are tied to one measured line, so the functionals' agreement on their size shows little, and it's their changes between members that test them. The runs have a frozen core, and on our test molecules r²SCAN's 2p shifts of Al, Si, P and S were on average 6 to 7% larger than all-electron PySCF's, by up to 0.6 eV, and some metals' were off by as large a share or more. A small shift whose initial- and final-state parts nearly cancel can be off by a larger one. A member with unlike atoms of an element gives the sort that its note names. Unless the quantity names an element, that atom can be of another element from one member to the next, as the one that binds comes first. Outside metals each face has its own zero, its vacuum level, so a change of binding energy between faces includes that of their potentials, and spectra wouldn't show it as it stands. Members can differ in their site and coverage, and their own records have the known errors."], "members": [{"member": "SiH3(NMe2)", "note": "1s of N in C2H7NSi, bonded to 2 C and Si, and to Al of the surface; its sort is unchecked against measurements", "r²SCAN": 398.47, "RPBE": 398.51, "PBEsol": 398.61}, {"member": "SiH2(NMe2)2", "note": "1s of N in C4H12N2Si, bonded to 2 C and Si, and to Al of the surface; its sort is unchecked against measurements", "r²SCAN": 398.63, "RPBE": 398.66, "PBEsol": 398.77}, {"member": "SiH(NMe2)3", "note": "1s of N in C6H18N3Si, bonded to 2 C and Si, and to Ru of the surface; its sort is unchecked against measurements", "r²SCAN": 398.74, "RPBE": 398.8, "PBEsol": 398.95}], "agreement": {"margin": 0.1, "all methods": {"on_each_member's_sign": {"agree": 3, "disagree": 0}, "on_each_pair's_order": {"agree": 3, "disagree": 0}}, "RPBE against r²SCAN": {"on_each_member's_sign": {"agree": 3, "disagree": 0}, "on_each_pair's_order": {"agree": 3, "disagree": 0}, "mean_difference": 0.0433, "mean_absolute_difference_as_percent_of_the_mean_size": 0.0, "mean_absolute_difference_in_changes_between_members_as_percent_of_their_mean_size": 11.1}, "PBEsol against r²SCAN": {"on_each_member's_sign": {"agree": 3, "disagree": 0}, "on_each_pair's_order": {"agree": 3, "disagree": 0}, "mean_difference": 0.163, "mean_absolute_difference_as_percent_of_the_mean_size": 0.0, "mean_absolute_difference_in_changes_between_members_as_percent_of_their_mean_size": 25.9}}}, {"quantity": "C 1s binding energy from the Fermi level, in eV", "methods_and_checks": ["Plane-wave PAW DFT in VASP 6.6.1, as the difference of total energies with and without a core hole, corrected on a surface for the hole's periodic images. Each functional takes the same structure, which r²SCAN+rVV10 in our DFT code relaxed, mostly from a learned potential's proposal. Each element's binding energies are tied to one measured line, so the functionals' agreement on their size shows little, and it's their changes between members that test them. The runs have a frozen core, and on our test molecules r²SCAN's 2p shifts of Al, Si, P and S were on average 6 to 7% larger than all-electron PySCF's, by up to 0.6 eV, and some metals' were off by as large a share or more. A small shift whose initial- and final-state parts nearly cancel can be off by a larger one. A member with unlike atoms of an element gives the sort that its note names. Unless the quantity names an element, that atom can be of another element from one member to the next, as the one that binds comes first. Outside metals each face has its own zero, its vacuum level, so a change of binding energy between faces includes that of their potentials, and spectra wouldn't show it as it stands. Members can differ in their site and coverage, and their own records have the known errors."], "members": [{"member": "SiH3(NMe2)", "note": "1s of C in C2H7NSi, bonded to 3 H and N; its sort is unchecked against measurements", "r²SCAN": 285.31, "RPBE": 285.29, "PBEsol": 285.23}, {"member": "SiH2(NMe2)2", "note": "1s of C in C4H12N2Si, bonded to 3 H and N; its own record has a doubt; its sort is unchecked against measurements. With a hole in every cell the work function is under 2 eV, so the species probably draws too many electrons.", "r²SCAN": 285.81, "RPBE": 285.81, "PBEsol": 285.74}, {"member": "SiH(NMe2)3", "note": "1s of C in C6H18N3Si, bonded to 3 H and N; its own record has a doubt; its sort is unchecked against measurements. With a hole in every cell the work function is under 2 eV, so the species probably draws too many electrons.", "r²SCAN": 285.86, "RPBE": 285.91, "PBEsol": 285.85}], "agreement": {"margin": 0.1, "all methods": {"on_each_member's_sign": {"agree": 3, "disagree": 0}, "on_each_pair's_order": {"agree": 2, "disagree": 0, "too_close_to_tell": 1}}, "RPBE against r²SCAN": {"on_each_member's_sign": {"agree": 3, "disagree": 0}, "on_each_pair's_order": {"agree": 2, "disagree": 0, "too_close_to_tell": 1}, "mean_difference": 0.01, "mean_absolute_difference_as_percent_of_the_mean_size": 0.0, "mean_absolute_difference_in_changes_between_members_as_percent_of_their_mean_size": 12.7}, "PBEsol against r²SCAN": {"on_each_member's_sign": {"agree": 3, "disagree": 0}, "on_each_pair's_order": {"agree": 2, "disagree": 0, "too_close_to_tell": 1}, "mean_difference": -0.0533, "mean_absolute_difference_as_percent_of_the_mean_size": 0.0, "mean_absolute_difference_in_changes_between_members_as_percent_of_their_mean_size": 12.7}}}]}